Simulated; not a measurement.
{"formula": "ZrFe12", "space_group": "I4/mmm", "property": "Bader charges", "method": {"name": "r²SCAN, with Bader's analysis of the density", "program": "our DFT code", "known_error": "In our tests on over 100 crystals, our DFT code's and VASP's mean charges of an element differed by 0.01 e in the median, and by about 0.3 e at most, in perchlorates, where our DFT code's match a calculation with all the electrons."}, "notes": ["Sites are numbered by element in the order of the structure's list, and are given only where an element's atoms differ by 0.05 e or more.", "A Bader charge is not an oxidation state: in a salt it's usually smaller, and in an alloy it also counts how the atoms share the space.", "Our own script averages the atoms' charges, and gives any maximum of the density on a bond between two like atoms of a non-metal or metalloid to those atoms.", "Electrons between the atoms, as in an electride, count as an atom's unless the density has a maximum there.", "The remaining notes are on the crystal's structure and ground state.", "r²SCAN puts the magnetic metals Cr, Fe and Co too low in energy beside many of their compounds, so one that has been made can seem unstable, most of all where that element is among its competing phases.", "r²SCAN can give a metal moments that are too large, or that the real one lacks, and can choose the wrong order."], "values": {"mean_charges_e": {"Zr": 1.64, "Fe": -0.14}, "charges_of_unlike_sites_e": {"Fe1": -0.25, "Fe2": 0.05, "Fe3": -0.21}, "mean_basin_volumes_Å3": {"Zr": 14.2, "Fe": 12.7}}, "structure": {"cell": {"a": 8.355, "c": 4.761}, "sites": [["Zr", "2a", 0, 0, 0], ["Fe", "8f", 0.25, 0.25, 0.25], ["Fe", "8i", 0.3572, 0, 0], ["Fe", "8j", 0.2837, 0.5, 0]], "relaxed_in": "r²SCAN", "starting_structure": "a guess, made by putting other elements into a known structure and scaling its cell"}, "ground_state": {"method": "r²SCAN", "program": "our DFT code", "energy_above_hull_meV_per_atom": 51, "magnetic_order": "ferrimagnetic"}, "run_times": {"this_property": ["Our DFT code, r²SCAN single point with Bader charges (13 atoms, 648 k-points, spin-polarised): 35 s on 16 vCPUs (AMD EPYC)."]}}